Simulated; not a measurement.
{"material": "amorphous La₁O₁.₀₉N₀.₂₇ on GaN", "family": "amorphous insulators on GaN and silicon carbide", "design": {"channel": "GaN", "host": "La", "guest": null, "share": 0.3, "nitrogen": 0.2}, "what": "one periodic stack of amorphous La₁O₁.₀₉N₀.₂₇ and GaN(0001), with two interfaces", "formula": "Ga120La41H18N133O51", "method": "Quenched from the melt with the learned potential PET-MAD, and partly relaxed in r²SCAN with the channel's inner planes held. The barriers use this stack's line-up, HSE06 edges for the channel, and dielectric-dependent PBE0 edges for the vibrating glass. The channel is two mirrored halves, whose backs are capped with hydrogen and face each other across a gap.", "check_against_measurements": {"summary": "Barriers for holes were compared with 18 photoemission values from three groups, mostly of simple oxides on GaN. A change of insulator within one group's values was 0.63 eV off, against 1.03 eV for predicting no change, but among the metal oxides alone it was hardly better than predicting no change. Barriers for electrons failed the same check (1.6 eV off, no better than no change), and oxynitrides, the interface's own dipole and the other properties are unchecked.", "properties": {"barrier for holes": {"bar": "missed, with an error in a change of 0.63 eV, where 0.5 was allowed and predicting no change gives 1.03", "least_change_taken_as_resolved": "0.65 eV"}}, "failed": {"barrier for electrons": "an error in a change of 1.63 eV, against a bar of 0.50 and 1.60 for predicting no change"}}, "known_limit": "Against 12 measured cases on GaN and SiC, ten of this method's conduction edges were within about 0.8 eV, as often high as low. MgO's was about 3 eV too low, and that of an oxide of Al and Ti 1.5 eV too high. So a change in the barrier for electrons between insulators was no better than predicting none.", "caveats": ["By our own rule, a cell is partly crystallised if its cations' strongest Bragg peak is over half a perfect crystal's. Glassy ones have 0.15 to 0.4 of it, and some lie between.", "The hybrid's gaps of these glasses can miss those of real films by about 2 eV either way. Silica's is 9.9 eV against a measured 8.9 (Afanas'ev and Stesmans, 2000), and MgO's barriers on GaN are 2.3 eV for holes and 0.1 for electrons, against a measured 1.2 and 2.8 (Supardan and colleagues, 2019)."], "against_photoemission": "This very pair wasn't compared. In the check's La₂O₃ on GaN, the barrier for holes is 0.97 eV below one group's measured value. Nitrogen moves the valence edge, and this design may miss by another amount.", "quench_ps": 13.8, "partly_crystallised": false, "strongest_bragg_peak_of_the_cations": 0.435, "barriers_ev": {"electrons": 0.854, "holes": -0.801}, "r2scan_gap_at_one_k_point_ev": 1.188, "largest_force_left_ev_angstrom": 0.318, "structure_from_learned_potential": {"lattice_angstrom": [[9.567, 5.524, 0.0], [-9.567, 5.524, 0.0], [0.0, 0.0, 49.535]], "sites_fractional": [["Ga", 0.9804, 0.4917, 0.5665], ["Ga", 0.1616, 0.824, 0.5695], ["Ga", 0.9949, 0.9986, 0.5687], ["Ga", 0.15, 0.3259, 0.5679], ["Ga", 0.3238, 0.6582, 0.5697], ["Ga", 0.3356, 0.1617, 0.5683], ["Ga", 0.5096, 0.4888, 0.5668], ["Ga", 0.6622, 0.8248, 0.5666], ["Ga", 0.5129, 0.9996, 0.5689], ["Ga", 0.6923, 0.342, 0.5666], ["Ga", 0.8315, 0.667, 0.5515], ["Ga", 0.8599, 0.1801, 0.569], ["N", 0.1573, 0.6586, 0.5548], ["N", 0.3352, 0.9923, 0.5566], ["N", 0.1665, 0.162, 0.5553], ["N", 0.3339, 0.49, 0.5568], ["N", 0.4959, 0.826, 0.5547], ["N", 0.5084, 0.3227, 0.5543], ["N", 0.661, 0.6622, 0.5513], ["N", 0.8303, 0.9972, 0.5551], ["N", 0.679, 0.1658, 0.5554], ["N", 0.8333, 0.5037, 0.5481], ["N", 0.0017, 0.8359, 0.5537], ["N", 0.0021, 0.343, 0.5505], ["Ga", 0.1652, 0.6649, 0.5151], ["Ga", 0.3345, 0.9991, 0.5155], ["Ga", 0.1673, 0.167, 0.515], ["Ga", 0.3323, 0.4985, 0.5156], ["Ga", 0.4984, 0.8324, 0.5149], ["Ga", 0.5012, 0.3314, 0.5145], ["Ga", 0.661, 0.6663, 0.5118], ["Ga", 0.833, 0.0007, 0.5149], ["Ga", 0.6685, 0.1657, 0.5152], ["Ga", 0.8337, 0.4961, 0.5103], ["Ga", 0.0064, 0.8396, 0.5129], ["Ga", 1.0, 0.3341, 0.5127], ["N", 0.0, 0.5, 0.5011], ["N", 0.1667, 0.8333, 0.5011], ["N", 0.0, 0.0, 0.5011], ["N", 0.1667, 0.3333, 0.5011], ["N", 0.3333, 0.6667, 0.5011], ["N", 0.3333, 0.1667, 0.5011], ["N", 0.5, 0.5, 0.5011], ["N", 0.6667, 0.8333, 0.5011], ["N", 0.5, 0.0, 0.5011], ["N", 0.6667, 0.3333, 0.5011], ["N", 0.8333, 0.6667, 0.5011], ["N", 0.8333, 0.1667, 0.5011], ["Ga", 0.0, 0.5, 0.4616], ["Ga", 0.1667, 0.8333, 0.4616], ["Ga", 0.0, 0.0, 0.4616], ["Ga", 0.1667, 0.3333, 0.4616], ["Ga", 0.3333, 0.6667, 0.4616], ["Ga", 0.3333, 0.1667, 0.4616], ["Ga", 0.5, 0.5, 0.4616], ["Ga", 0.6667, 0.8333, 0.4616], ["Ga", 0.5, 0.0, 0.4616], ["Ga", 0.6667, 0.3333, 0.4616], ["Ga", 0.8333, 0.6667, 0.4616], ["Ga", 0.8333, 0.1667, 0.4616], ["N", 0.1667, 0.6667, 0.4486], ["N", 0.3333, 1.0, 0.4486], ["N", 0.1667, 0.1667, 0.4486], ["N", 0.3333, 0.5, 0.4486], ["N", 0.5, 0.8333, 0.4486], ["N", 0.5, 0.3333, 0.4486], ["N", 0.6667, 0.6667, 0.4486], ["N", 0.8333, 1.0, 0.4486], ["N", 0.6667, 0.1667, 0.4486], ["N", 0.8333, 0.5, 0.4486], ["N", 0.0, 0.8333, 0.4486], ["N", 1.0, 0.3333, 0.4486], ["Ga", 0.1667, 0.6667, 0.4091], ["Ga", 0.3333, 1.0, 0.4091], ["Ga", 0.1667, 0.1667, 0.4091], ["Ga", 0.3333, 0.5, 0.4091], ["Ga", 0.5, 0.8333, 0.4091], ["Ga", 0.5, 0.3333, 0.4091], ["Ga", 0.6667, 0.6667, 0.4091], ["Ga", 0.8333, 1.0, 0.4091], ["Ga", 0.6667, 0.1667, 0.4091], ["Ga", 0.8333, 0.5, 0.4091], ["Ga", 0.0, 0.8333, 0.4091], ["Ga", 1.0, 0.3333, 0.4091], ["N", 0.0, 0.5, 0.3962], ["N", 0.1667, 0.8333, 0.3962], ["N", 0.0, 0.0, 0.3962], ["N", 0.1667, 0.3333, 0.3962], ["N", 0.3333, 0.6667, 0.3962], ["N", 0.3333, 0.1667, 0.3962], ["N", 0.5, 0.5, 0.3962], ["N", 0.6667, 0.8333, 0.3962], ["N", 0.5, 0.0, 0.3962], ["N", 0.6667, 0.3333, 0.3962], ["N", 0.8333, 0.6667, 0.3962], ["N", 0.8333, 0.1667, 0.3962], ["Ga", 0.0, 0.5, 0.3567], ["Ga", 0.1667, 0.8333, 0.3567], ["Ga", 0.0, 0.0, 0.3567], ["Ga", 0.1667, 0.3333, 0.3567], ["Ga", 0.3333, 0.6667, 0.3567], ["Ga", 0.3333, 0.1667, 0.3567], ["Ga", 0.5, 0.5, 0.3567], ["Ga", 0.6667, 0.8333, 0.3567], ["Ga", 0.5, 0.0, 0.3567], ["Ga", 0.6667, 0.3333, 0.3567], ["Ga", 0.8333, 0.6667, 0.3567], ["Ga", 0.8333, 0.1667, 0.3567], ["N", 0.1667, 0.6667, 0.3438], ["N", 0.3333, 1.0, 0.3438], ["N", 0.1667, 0.1667, 0.3438], ["N", 0.3333, 0.5, 0.3438], ["N", 0.5, 0.8333, 0.3438], ["N", 0.5, 0.3333, 0.3438], ["N", 0.6667, 0.6667, 0.3438], ["N", 0.8333, 1.0, 0.3438], ["N", 0.6667, 0.1667, 0.3438], ["N", 0.8333, 0.5, 0.3438], ["N", 0.0, 0.8333, 0.3438], ["N", 1.0, 0.3333, 0.3438], ["H", 0.3333, 1.0, 0.3232], ["H", 0.1667, 0.1667, 0.3232], ["H", 0.3333, 0.5, 0.3232], ["H", 0.5, 0.8333, 0.3232], ["H", 0.6667, 0.6667, 0.3232], ["H", 0.6667, 0.1667, 0.3232], ["H", 0.8333, 0.5, 0.3232], ["H", 0.0, 0.8333, 0.3232], ["H", 1.0, 0.3333, 0.3232], ["Ga", 0.9998, 0.4939, 0.9971], ["Ga", 0.1415, 0.8215, 0.9973], ["Ga", 0.0039, 0.0031, 0.0109], ["Ga", 0.1784, 0.3387, 0.9966], ["Ga", 0.3346, 0.6721, 0.9988], ["Ga", 0.331, 0.1577, 0.9996], ["Ga", 0.5034, 0.5028, 0.0088], ["Ga", 0.6738, 0.8316, 0.0008], ["Ga", 0.5002, 0.9997, 0.9981], ["Ga", 0.6719, 0.3404, 0.9988], ["Ga", 0.8548, 0.6818, 0.9986], ["Ga", 0.8428, 0.1642, 0.998], ["N", 0.1631, 0.6651, 0.011], ["N", 0.3253, 0.9879, 0.0112], ["N", 0.1725, 0.1725, 0.0129], ["N", 0.3365, 0.5056, 0.0133], ["N", 0.5059, 0.8351, 0.0121], ["N", 0.4991, 0.3304, 0.0125], ["N", 0.677, 0.6654, 0.0131], ["N", 0.8341, 0.0005, 0.0147], ["N", 0.6726, 0.1704, 0.0106], ["N", 0.8385, 0.5045, 0.0118], ["N", 0.0014, 0.8382, 0.0181], ["N", 0.0079, 0.3319, 0.0112], ["Ga", 0.1654, 0.6665, 0.0513], ["Ga", 0.3314, 0.9965, 0.0514], ["Ga", 0.1705, 0.1709, 0.0534], ["Ga", 0.331, 0.5009, 0.0532], ["Ga", 0.5, 0.8336, 0.0519], ["Ga", 0.5005, 0.3307, 0.0532], ["Ga", 0.6711, 0.6691, 0.0533], ["Ga", 0.8311, 0.0007, 0.0541], ["Ga", 0.6675, 0.1669, 0.0512], ["Ga", 0.8348, 0.5008, 0.0516], ["Ga", 0.0006, 0.8315, 0.0557], ["Ga", 0.001, 0.3335, 0.0512], ["N", 0.0, 0.5, 0.0654], ["N", 0.1667, 0.8333, 0.0654], ["N", 0.0, 0.0, 0.0654], ["N", 0.1667, 0.3333, 0.0654], ["N", 0.3333, 0.6667, 0.0654], ["N", 0.3333, 0.1667, 0.0654], ["N", 0.5, 0.5, 0.0654], ["N", 0.6667, 0.8333, 0.0654], ["N", 0.5, 0.0, 0.0654], ["N", 0.6667, 0.3333, 0.0654], ["N", 0.8333, 0.6667, 0.0654], ["N", 0.8333, 0.1667, 0.0654], ["Ga", 0.0, 0.5, 0.1049], ["Ga", 0.1667, 0.8333, 0.1049], ["Ga", 0.0, 0.0, 0.1049], ["Ga", 0.1667, 0.3333, 0.1049], ["Ga", 0.3333, 0.6667, 0.1049], ["Ga", 0.3333, 0.1667, 0.1049], ["Ga", 0.5, 0.5, 0.1049], ["Ga", 0.6667, 0.8333, 0.1049], ["Ga", 0.5, 0.0, 0.1049], ["Ga", 0.6667, 0.3333, 0.1049], ["Ga", 0.8333, 0.6667, 0.1049], ["Ga", 0.8333, 0.1667, 0.1049], ["N", 0.1667, 0.6667, 0.1178], ["N", 0.3333, 1.0, 0.1178], ["N", 0.1667, 0.1667, 0.1178], ["N", 0.3333, 0.5, 0.1178], ["N", 0.5, 0.8333, 0.1178], ["N", 0.5, 0.3333, 0.1178], ["N", 0.6667, 0.6667, 0.1178], ["N", 0.8333, 1.0, 0.1178], ["N", 0.6667, 0.1667, 0.1178], ["N", 0.8333, 0.5, 0.1178], ["N", 0.0, 0.8333, 0.1178], ["N", 1.0, 0.3333, 0.1178], ["Ga", 0.1667, 0.6667, 0.1573], ["Ga", 0.3333, 1.0, 0.1573], ["Ga", 0.1667, 0.1667, 0.1573], ["Ga", 0.3333, 0.5, 0.1573], ["Ga", 0.5, 0.8333, 0.1573], ["Ga", 0.5, 0.3333, 0.1573], ["Ga", 0.6667, 0.6667, 0.1573], ["Ga", 0.8333, 1.0, 0.1573], ["Ga", 0.6667, 0.1667, 0.1573], ["Ga", 0.8333, 0.5, 0.1573], ["Ga", 0.0, 0.8333, 0.1573], ["Ga", 1.0, 0.3333, 0.1573], ["N", 0.0, 0.5, 0.1702], ["N", 0.1667, 0.8333, 0.1702], ["N", 0.0, 0.0, 0.1702], ["N", 0.1667, 0.3333, 0.1702], ["N", 0.3333, 0.6667, 0.1702], ["N", 0.3333, 0.1667, 0.1702], ["N", 0.5, 0.5, 0.1702], ["N", 0.6667, 0.8333, 0.1702], ["N", 0.5, 0.0, 0.1702], ["N", 0.6667, 0.3333, 0.1702], ["N", 0.8333, 0.6667, 0.1702], ["N", 0.8333, 0.1667, 0.1702], ["Ga", 0.0, 0.5, 0.2097], ["Ga", 0.1667, 0.8333, 0.2097], ["Ga", 0.0, 0.0, 0.2097], ["Ga", 0.1667, 0.3333, 0.2097], ["Ga", 0.3333, 0.6667, 0.2097], ["Ga", 0.3333, 0.1667, 0.2097], ["Ga", 0.5, 0.5, 0.2097], ["Ga", 0.6667, 0.8333, 0.2097], ["Ga", 0.5, 0.0, 0.2097], ["Ga", 0.6667, 0.3333, 0.2097], ["Ga", 0.8333, 0.6667, 0.2097], ["Ga", 0.8333, 0.1667, 0.2097], ["N", 0.1667, 0.6667, 0.2226], ["N", 0.3333, 1.0, 0.2226], ["N", 0.1667, 0.1667, 0.2226], ["N", 0.3333, 0.5, 0.2226], ["N", 0.5, 0.8333, 0.2226], ["N", 0.5, 0.3333, 0.2226], ["N", 0.6667, 0.6667, 0.2226], ["N", 0.8333, 1.0, 0.2226], ["N", 0.6667, 0.1667, 0.2226], ["N", 0.8333, 0.5, 0.2226], ["N", 0.0, 0.8333, 0.2226], ["N", 1.0, 0.3333, 0.2226], ["H", 0.3333, 1.0, 0.2432], ["H", 0.1667, 0.1667, 0.2432], ["H", 0.3333, 0.5, 0.2432], ["H", 0.5, 0.8333, 0.2432], ["H", 0.6667, 0.6667, 0.2432], ["H", 0.6667, 0.1667, 0.2432], ["H", 0.8333, 0.5, 0.2432], ["H", 0.0, 0.8333, 0.2432], ["H", 1.0, 0.3333, 0.2432], ["La", 0.7122, 0.5023, 0.6854], ["La", 0.2936, 0.0546, 0.8213], ["La", 0.0054, 0.4657, 0.8718], ["O", 0.3898, 0.9245, 0.7966], ["La", 0.7744, 0.06, 0.878], ["O", 0.4754, 0.0769, 0.6632], ["O", 0.5646, 0.7955, 0.7629], ["O", 0.8127, 0.7212, 0.6548], ["N", 0.8311, 0.0586, 0.7956], ["La", 0.1871, 0.5041, 0.9318], ["N", 0.1624, 0.6926, 0.7616], ["O", 0.2363, 0.3635, 0.961], ["N", 0.3085, 0.6535, 0.6074], ["O", 0.1032, 0.3298, 0.8902], ["La", 0.4711, 0.3824, 0.9431], ["La", 0.5537, 0.2091, 0.8729], ["O", 0.2006, 0.3883, 0.6548], ["La", 0.5685, 0.286, 0.6267], ["O", 0.8709, 0.1785, 0.6532], ["O", 0.6025, 0.6098, 0.7097], ["O", 0.5692, 0.4882, 0.6025], ["La", 0.8423, 0.5632, 0.8139], ["O", 0.107, 0.981, 0.9116], ["La", 0.9086, 0.9162, 0.8166], ["La", 0.6782, 0.6723, 0.8802], ["O", 0.2738, 0.6245, 0.714], ["O", 0.7936, 0.3027, 0.8949], ["O", 0.4254, 0.6873, 0.8298], ["O", 0.9259, 0.6363, 0.7094], ["La", 0.3819, 0.5306, 0.6914], ["O", 0.2953, 0.0045, 0.731], ["La", 0.2225, 0.2035, 0.8799], ["O", 0.5453, 0.0038, 0.6068], ["O", 0.0362, 0.7843, 0.8073], ["O", 0.2817, 0.3109, 0.7126], ["La", 0.9287, 0.9535, 0.9429], ["La", 0.0993, 0.8712, 0.7602], ["O", 0.1193, 0.7971, 0.6066], ["O", 0.7775, 0.8863, 0.9082], ["N", 0.8028, 0.3947, 0.7728], ["O", 0.8566, 0.1283, 0.9614], ["La", 0.947, 0.3025, 0.7898], ["La", 0.3428, 0.8497, 0.6299], ["N", 0.8301, 0.0068, 0.6979], ["La", 0.0409, 0.2217, 0.6917], ["O", 0.6678, 0.3642, 0.9614], ["La", 0.6509, 0.6452, 0.7557], ["La", 0.4388, 0.4802, 0.8146], ["O", 0.4865, 0.3746, 0.6608], ["O", 0.6107, 0.0641, 0.7345], ["O", 0.7362, 0.8745, 0.8501], ["La", 0.3891, 0.8324, 0.7413], ["La", 0.7948, 0.017, 0.7451], ["O", 0.0745, 0.6303, 0.9084], ["La", 0.6775, 0.1465, 0.6872], ["La", 0.7171, 0.1979, 0.939], ["N", 0.42, 0.2303, 0.9089], ["La", 0.0282, 0.523, 0.732], ["N", 0.8285, 0.4091, 0.5978], ["La", 0.9762, 0.3871, 0.6307], ["La", 0.8715, 0.7192, 0.613], ["O", 0.3385, 0.6758, 0.9618], ["La", 0.3217, 0.0094, 0.9296], ["La", 0.4482, 0.581, 0.626], ["O", 0.4746, 0.4, 0.7714], ["O", 0.3292, 0.9872, 0.8705], ["La", 0.2222, 0.2812, 0.7592], ["O", 0.7157, 0.8202, 0.9656], ["O", 0.6061, 0.0501, 0.8477], ["O", 0.3323, 0.1533, 0.963], ["N", 0.5779, 0.006, 0.9059], ["N", 0.0167, 0.2422, 0.5988], ["La", 0.1442, 0.1627, 0.6275], ["O", 0.7606, 0.3539, 0.6591], ["O", 0.0929, 0.0173, 0.8487], ["La", 0.0729, 0.8142, 0.8737], ["O", 0.6017, 0.292, 0.7111], ["O", 0.2219, 0.4299, 0.7941], ["O", 0.667, 0.7822, 0.6032], ["O", 0.6689, 0.5696, 0.9212], ["La", 0.5877, 0.2482, 0.756], ["La", 0.9152, 0.8544, 0.6943], ["N", 0.4082, 0.2845, 0.8431], ["N", 0.0084, 0.2695, 0.7404], ["O", 0.9657, 0.958, 0.6066], ["O", 0.1828, 0.6968, 0.8542], ["O", 0.8784, 0.8444, 0.746], ["N", 0.9908, 0.7653, 0.9675], ["O", 0.5103, 0.0068, 0.9611], ["O", 0.1655, 0.078, 0.7861], ["O", 0.1171, 0.0626, 0.6741], ["O", 0.9826, 0.4634, 0.9599], ["La", 0.8792, 0.5746, 0.9355], ["O", 0.5081, 0.7812, 0.6521], ["La", 0.5931, 0.9093, 0.8098], ["La", 0.3519, 0.1564, 0.6928], ["La", 0.4089, 0.8178, 0.8704], ["O", 0.3368, 0.1703, 0.6063], ["O", 0.9836, 0.46, 0.8253], ["La", 0.7192, 0.9529, 0.6339], ["La", 0.2137, 0.6578, 0.8075], ["La", 0.5474, 0.8223, 0.9367], ["N", 0.8461, 0.6251, 0.8631], ["O", 0.6949, 0.6573, 0.8039], ["O", 0.4073, 0.6594, 0.904]]}, "structure_after_r2scan": {"lattice_angstrom": [[9.567, 5.524, 0.0], [-9.567, 5.524, 0.0], [0.0, 0.0, 49.535]], "sites_fractional": [["Ga", 0.98, 0.4928, 0.5667], ["Ga", 0.1613, 0.8254, 0.5693], ["Ga", 0.9959, 0.0001, 0.5684], ["Ga", 0.1483, 0.3273, 0.5676], ["Ga", 0.3252, 0.6617, 0.5697], ["Ga", 0.3323, 0.1649, 0.5672], ["Ga", 0.5106, 0.4909, 0.5665], ["Ga", 0.6641, 0.8314, 0.569], ["Ga", 0.5052, 0.0047, 0.5683], ["Ga", 0.6918, 0.3427, 0.5663], ["Ga", 0.8294, 0.6678, 0.5527], ["Ga", 0.8583, 0.1804, 0.5692], ["N", 0.1578, 0.66, 0.5547], ["N", 0.3296, 0.9949, 0.5553], ["N", 0.1638, 0.1644, 0.5544], ["N", 0.3343, 0.4917, 0.5567], ["N", 0.4978, 0.8318, 0.5553], ["N", 0.5083, 0.3246, 0.5539], ["N", 0.6613, 0.6675, 0.5519], ["N", 0.8309, 0.9989, 0.5551], ["N", 0.6777, 0.1665, 0.555], ["N", 0.8331, 0.5061, 0.5481], ["N", 0.0005, 0.8357, 0.5536], ["N", 0.0004, 0.344, 0.5503], ["Ga", 0.1651, 0.6649, 0.5153], ["Ga", 0.3334, 0.9993, 0.5153], ["Ga", 0.1665, 0.1671, 0.5149], ["Ga", 0.3321, 0.4985, 0.5158], ["Ga", 0.4992, 0.8333, 0.5156], ["Ga", 0.5014, 0.3315, 0.5145], ["Ga", 0.6613, 0.6672, 0.5125], ["Ga", 0.8325, 0.0005, 0.5153], ["Ga", 0.6687, 0.1657, 0.5153], ["Ga", 0.8338, 0.4971, 0.5105], ["Ga", 0.0056, 0.8388, 0.5133], ["Ga", 0.9997, 0.3341, 0.5129], ["N", 0.0, 0.5, 0.5011], ["N", 0.1667, 0.8333, 0.5011], ["N", 0.0, 0.0, 0.5011], ["N", 0.1667, 0.3333, 0.5011], ["N", 0.3333, 0.6667, 0.5011], ["N", 0.3333, 0.1667, 0.5011], ["N", 0.5, 0.5, 0.5011], ["N", 0.6667, 0.8333, 0.5011], ["N", 0.5, 0.0, 0.5011], ["N", 0.6667, 0.3333, 0.5011], ["N", 0.8333, 0.6667, 0.5011], ["N", 0.8333, 0.1667, 0.5011], ["Ga", 0.0, 0.5, 0.4616], ["Ga", 0.1667, 0.8333, 0.4616], ["Ga", 0.0, 0.0, 0.4616], ["Ga", 0.1667, 0.3333, 0.4616], ["Ga", 0.3333, 0.6667, 0.4616], ["Ga", 0.3333, 0.1667, 0.4616], ["Ga", 0.5, 0.5, 0.4616], ["Ga", 0.6667, 0.8333, 0.4616], ["Ga", 0.5, 0.0, 0.4616], ["Ga", 0.6667, 0.3333, 0.4616], ["Ga", 0.8333, 0.6667, 0.4616], ["Ga", 0.8333, 0.1667, 0.4616], ["N", 0.1667, 0.6667, 0.4486], ["N", 0.3333, 1.0, 0.4486], ["N", 0.1667, 0.1667, 0.4486], ["N", 0.3333, 0.5, 0.4486], ["N", 0.5, 0.8333, 0.4486], ["N", 0.5, 0.3333, 0.4486], ["N", 0.6667, 0.6667, 0.4486], ["N", 0.8333, 1.0, 0.4486], ["N", 0.6667, 0.1667, 0.4486], ["N", 0.8333, 0.5, 0.4486], ["N", 0.0, 0.8333, 0.4486], ["N", 1.0, 0.3333, 0.4486], ["Ga", 0.1667, 0.6667, 0.4091], ["Ga", 0.3333, 1.0, 0.4091], ["Ga", 0.1667, 0.1667, 0.4091], ["Ga", 0.3333, 0.5, 0.4091], ["Ga", 0.5, 0.8333, 0.4091], ["Ga", 0.5, 0.3333, 0.4091], ["Ga", 0.6667, 0.6667, 0.4091], ["Ga", 0.8333, 1.0, 0.4091], ["Ga", 0.6667, 0.1667, 0.4091], ["Ga", 0.8333, 0.5, 0.4091], ["Ga", 0.0, 0.8333, 0.4091], ["Ga", 1.0, 0.3333, 0.4091], ["N", 0.0, 0.5, 0.3962], ["N", 0.1667, 0.8333, 0.3962], ["N", 0.0, 0.0, 0.3962], ["N", 0.1667, 0.3333, 0.3962], ["N", 0.3333, 0.6667, 0.3962], ["N", 0.3333, 0.1667, 0.3962], ["N", 0.5, 0.5, 0.3962], ["N", 0.6667, 0.8333, 0.3962], ["N", 0.5, 0.0, 0.3962], ["N", 0.6667, 0.3333, 0.3962], ["N", 0.8333, 0.6667, 0.3962], ["N", 0.8333, 0.1667, 0.3962], ["Ga", 0.0, 0.5, 0.3567], ["Ga", 0.1667, 0.8333, 0.3567], ["Ga", 0.0, 0.0, 0.3567], ["Ga", 0.1667, 0.3333, 0.3567], ["Ga", 0.3333, 0.6667, 0.3567], ["Ga", 0.3333, 0.1667, 0.3567], ["Ga", 0.5, 0.5, 0.3567], ["Ga", 0.6667, 0.8333, 0.3567], ["Ga", 0.5, 0.0, 0.3567], ["Ga", 0.6667, 0.3333, 0.3567], ["Ga", 0.8333, 0.6667, 0.3567], ["Ga", 0.8333, 0.1667, 0.3567], ["N", 0.1667, 0.6667, 0.3438], ["N", 0.3333, 1.0, 0.3438], ["N", 0.1667, 0.1667, 0.3438], ["N", 0.3333, 0.5, 0.3438], ["N", 0.5, 0.8333, 0.3438], ["N", 0.5, 0.3333, 0.3438], ["N", 0.6667, 0.6667, 0.3438], ["N", 0.8333, 1.0, 0.3438], ["N", 0.6667, 0.1667, 0.3438], ["N", 0.8333, 0.5, 0.3438], ["N", 0.0, 0.8333, 0.3438], ["N", 1.0, 0.3333, 0.3438], ["H", 0.3333, 1.0, 0.3232], ["H", 0.1667, 0.1667, 0.3232], ["H", 0.3333, 0.5, 0.3232], ["H", 0.5, 0.8333, 0.3232], ["H", 0.6667, 0.6667, 0.3232], ["H", 0.6667, 0.1667, 0.3232], ["H", 0.8333, 0.5, 0.3232], ["H", 0.0, 0.8333, 0.3232], ["H", 1.0, 0.3333, 0.3232], ["Ga", 0.9969, 0.4943, 0.9971], ["Ga", 0.1395, 0.8223, 0.9973], ["Ga", 0.0018, 0.0003, 0.0095], ["Ga", 0.1739, 0.3369, 0.9965], ["Ga", 0.3306, 0.6703, 0.9986], ["Ga", 0.3284, 0.1566, 0.9992], ["Ga", 0.5017, 0.5026, 0.0079], ["Ga", 0.6699, 0.8316, 0.0003], ["Ga", 0.4959, 0.9982, 0.9979], ["Ga", 0.6688, 0.3401, 0.9985], ["Ga", 0.8528, 0.683, 0.9989], ["Ga", 0.8383, 0.1647, 0.9973], ["N", 0.1603, 0.6651, 0.0113], ["N", 0.3234, 0.9881, 0.0116], ["N", 0.1695, 0.1707, 0.0128], ["N", 0.3341, 0.5042, 0.0132], ["N", 0.5023, 0.834, 0.0122], ["N", 0.4965, 0.3298, 0.0126], ["N", 0.6745, 0.6662, 0.0132], ["N", 0.8332, 0.0007, 0.0139], ["N", 0.6691, 0.1696, 0.0107], ["N", 0.8355, 0.5041, 0.012], ["N", 0.0004, 0.8378, 0.0185], ["N", 0.0043, 0.3313, 0.0112], ["Ga", 0.1648, 0.6665, 0.051], ["Ga", 0.331, 0.9965, 0.0512], ["Ga", 0.1697, 0.1703, 0.0528], ["Ga", 0.3308, 0.5008, 0.0528], ["Ga", 0.4994, 0.8336, 0.0516], ["Ga", 0.5002, 0.3308, 0.0528], ["Ga", 0.6706, 0.6688, 0.053], ["Ga", 0.8313, 0.0009, 0.0533], ["Ga", 0.6671, 0.1669, 0.0509], ["Ga", 0.8343, 0.5007, 0.0514], ["Ga", 0.0007, 0.832, 0.0557], ["Ga", 0.0004, 0.3334, 0.0509], ["N", 0.0, 0.5, 0.0654], ["N", 0.1667, 0.8333, 0.0654], ["N", 0.0, 0.0, 0.0654], ["N", 0.1667, 0.3333, 0.0654], ["N", 0.3333, 0.6667, 0.0654], ["N", 0.3333, 0.1667, 0.0654], ["N", 0.5, 0.5, 0.0654], ["N", 0.6667, 0.8333, 0.0654], ["N", 0.5, 0.0, 0.0654], ["N", 0.6667, 0.3333, 0.0654], ["N", 0.8333, 0.6667, 0.0654], ["N", 0.8333, 0.1667, 0.0654], ["Ga", 0.0, 0.5, 0.1049], ["Ga", 0.1667, 0.8333, 0.1049], ["Ga", 0.0, 0.0, 0.1049], ["Ga", 0.1667, 0.3333, 0.1049], ["Ga", 0.3333, 0.6667, 0.1049], ["Ga", 0.3333, 0.1667, 0.1049], ["Ga", 0.5, 0.5, 0.1049], ["Ga", 0.6667, 0.8333, 0.1049], ["Ga", 0.5, 0.0, 0.1049], ["Ga", 0.6667, 0.3333, 0.1049], ["Ga", 0.8333, 0.6667, 0.1049], ["Ga", 0.8333, 0.1667, 0.1049], ["N", 0.1667, 0.6667, 0.1178], ["N", 0.3333, 1.0, 0.1178], ["N", 0.1667, 0.1667, 0.1178], ["N", 0.3333, 0.5, 0.1178], ["N", 0.5, 0.8333, 0.1178], ["N", 0.5, 0.3333, 0.1178], ["N", 0.6667, 0.6667, 0.1178], ["N", 0.8333, 1.0, 0.1178], ["N", 0.6667, 0.1667, 0.1178], ["N", 0.8333, 0.5, 0.1178], ["N", 0.0, 0.8333, 0.1178], ["N", 1.0, 0.3333, 0.1178], ["Ga", 0.1667, 0.6667, 0.1573], ["Ga", 0.3333, 1.0, 0.1573], ["Ga", 0.1667, 0.1667, 0.1573], ["Ga", 0.3333, 0.5, 0.1573], ["Ga", 0.5, 0.8333, 0.1573], ["Ga", 0.5, 0.3333, 0.1573], ["Ga", 0.6667, 0.6667, 0.1573], ["Ga", 0.8333, 1.0, 0.1573], ["Ga", 0.6667, 0.1667, 0.1573], ["Ga", 0.8333, 0.5, 0.1573], ["Ga", 0.0, 0.8333, 0.1573], ["Ga", 1.0, 0.3333, 0.1573], ["N", 0.0, 0.5, 0.1702], ["N", 0.1667, 0.8333, 0.1702], ["N", 0.0, 0.0, 0.1702], ["N", 0.1667, 0.3333, 0.1702], ["N", 0.3333, 0.6667, 0.1702], ["N", 0.3333, 0.1667, 0.1702], ["N", 0.5, 0.5, 0.1702], ["N", 0.6667, 0.8333, 0.1702], ["N", 0.5, 0.0, 0.1702], ["N", 0.6667, 0.3333, 0.1702], ["N", 0.8333, 0.6667, 0.1702], ["N", 0.8333, 0.1667, 0.1702], ["Ga", 0.0, 0.5, 0.2097], ["Ga", 0.1667, 0.8333, 0.2097], ["Ga", 0.0, 0.0, 0.2097], ["Ga", 0.1667, 0.3333, 0.2097], ["Ga", 0.3333, 0.6667, 0.2097], ["Ga", 0.3333, 0.1667, 0.2097], ["Ga", 0.5, 0.5, 0.2097], ["Ga", 0.6667, 0.8333, 0.2097], ["Ga", 0.5, 0.0, 0.2097], ["Ga", 0.6667, 0.3333, 0.2097], ["Ga", 0.8333, 0.6667, 0.2097], ["Ga", 0.8333, 0.1667, 0.2097], ["N", 0.1667, 0.6667, 0.2226], ["N", 0.3333, 1.0, 0.2226], ["N", 0.1667, 0.1667, 0.2226], ["N", 0.3333, 0.5, 0.2226], ["N", 0.5, 0.8333, 0.2226], ["N", 0.5, 0.3333, 0.2226], ["N", 0.6667, 0.6667, 0.2226], ["N", 0.8333, 1.0, 0.2226], ["N", 0.6667, 0.1667, 0.2226], ["N", 0.8333, 0.5, 0.2226], ["N", 0.0, 0.8333, 0.2226], ["N", 1.0, 0.3333, 0.2226], ["H", 0.3333, 1.0, 0.2432], ["H", 0.1667, 0.1667, 0.2432], ["H", 0.3333, 0.5, 0.2432], ["H", 0.5, 0.8333, 0.2432], ["H", 0.6667, 0.6667, 0.2432], ["H", 0.6667, 0.1667, 0.2432], ["H", 0.8333, 0.5, 0.2432], ["H", 0.0, 0.8333, 0.2432], ["H", 1.0, 0.3333, 0.2432], ["La", 0.681, 0.5052, 0.6856], ["La", 0.263, 0.0581, 0.8196], ["La", 0.9696, 0.456, 0.8722], ["O", 0.3796, 0.9718, 0.7877], ["La", 0.7356, 0.0449, 0.8762], ["O", 0.4565, 0.0857, 0.6628], ["O", 0.5219, 0.7829, 0.7605], ["O", 0.8153, 0.7429, 0.6567], ["N", 0.7847, 0.0397, 0.793], ["La", 0.1696, 0.4972, 0.9312], ["N", 0.1289, 0.6759, 0.7615], ["O", 0.2227, 0.3567, 0.9608], ["N", 0.3156, 0.6593, 0.6071], ["O", 0.083, 0.3293, 0.8915], ["La", 0.4538, 0.3753, 0.9429], ["La", 0.5233, 0.2028, 0.871], ["O", 0.161, 0.3777, 0.6555], ["La", 0.5521, 0.2783, 0.6261], ["O", 0.8371, 0.1654, 0.6548], ["O", 0.5555, 0.5882, 0.7104], ["O", 0.5777, 0.4956, 0.6015], ["La", 0.7935, 0.5397, 0.8155], ["O", 0.0816, 0.9739, 0.9104], ["La", 0.8634, 0.9011, 0.8151], ["La", 0.6496, 0.6604, 0.8814], ["O", 0.2344, 0.6232, 0.7105], ["O", 0.761, 0.2831, 0.8935], ["O", 0.3848, 0.6874, 0.8269], ["O", 0.8949, 0.6279, 0.7105], ["La", 0.3476, 0.5254, 0.6894], ["O", 0.2172, 0.9689, 0.7248], ["La", 0.1897, 0.1939, 0.8796], ["O", 0.5053, 0.0292, 0.6053], ["O", 0.9943, 0.7664, 0.8094], ["O", 0.2463, 0.3045, 0.7126], ["La", 0.9127, 0.9588, 0.9416], ["La", 0.0619, 0.8517, 0.7628], ["O", 0.1191, 0.7953, 0.6062], ["O", 0.7562, 0.8902, 0.9082], ["N", 0.7367, 0.3615, 0.7787], ["O", 0.8429, 0.1311, 0.9607], ["La", 0.8943, 0.282, 0.7885], ["La", 0.3435, 0.8509, 0.6308], ["N", 0.8226, 0.978, 0.6962], ["La", 0.0119, 0.2102, 0.6918], ["O", 0.6585, 0.3618, 0.9614], ["La", 0.61, 0.6292, 0.7556], ["La", 0.4038, 0.4757, 0.8149], ["O", 0.4614, 0.3835, 0.6586], ["O", 0.5708, 0.0468, 0.7308], ["O", 0.6989, 0.8574, 0.8504], ["La", 0.352, 0.8275, 0.739], ["La", 0.7561, 0.9933, 0.7426], ["O", 0.0548, 0.6202, 0.9086], ["La", 0.6533, 0.1579, 0.6876], ["La", 0.692, 0.1892, 0.9376], ["N", 0.3994, 0.2278, 0.9083], ["La", 0.0081, 0.5169, 0.7294], ["N", 0.8272, 0.4077, 0.5967], ["La", 0.9556, 0.3745, 0.6313], ["La", 0.8782, 0.7273, 0.6145], ["O", 0.3266, 0.6678, 0.9621], ["La", 0.3022, 0.0033, 0.9267], ["La", 0.4563, 0.5867, 0.6251], ["O", 0.4286, 0.3886, 0.7723], ["O", 0.2937, 0.9788, 0.8709], ["La", 0.1822, 0.2728, 0.7594], ["O", 0.703, 0.8197, 0.9651], ["O", 0.5609, 0.0332, 0.8463], ["O", 0.3232, 0.1458, 0.9629], ["N", 0.5391, 0.993, 0.9052], ["N", 0.0124, 0.2435, 0.5984], ["La", 0.1426, 0.1738, 0.6275], ["O", 0.7409, 0.3634, 0.659], ["O", 0.056, 0.0143, 0.8475], ["La", 0.0406, 0.8094, 0.8701], ["O", 0.571, 0.2927, 0.7116], ["O", 0.1826, 0.4187, 0.7946], ["O", 0.6729, 0.7937, 0.6056], ["O", 0.6541, 0.5717, 0.9233], ["La", 0.5365, 0.2237, 0.7583], ["La", 0.9449, 0.8579, 0.6978], ["N", 0.3749, 0.2785, 0.8429], ["N", 0.9628, 0.2565, 0.7389], ["O", 0.9775, 0.9604, 0.6057], ["O", 0.1474, 0.6859, 0.8534], ["O", 0.8449, 0.8286, 0.749], ["N", 0.9862, 0.7718, 0.968], ["O", 0.4976, 0.9996, 0.9612], ["O", 0.1302, 0.0694, 0.7851], ["O", 0.1073, 0.0661, 0.6715], ["O", 0.9762, 0.4681, 0.9604], ["La", 0.8685, 0.5793, 0.9362], ["O", 0.4929, 0.7665, 0.6556], ["La", 0.5462, 0.9089, 0.8059], ["La", 0.3284, 0.1586, 0.6931], ["La", 0.3739, 0.8047, 0.8697], ["O", 0.3301, 0.189, 0.6042], ["O", 0.9427, 0.439, 0.8257], ["La", 0.7333, 0.9216, 0.6488], ["La", 0.1626, 0.6238, 0.8074], ["La", 0.5291, 0.8159, 0.9361], ["N", 0.8122, 0.6054, 0.8648], ["O", 0.6553, 0.6439, 0.8041], ["O", 0.3892, 0.6518, 0.9033]]}, "definitions": "The barrier for holes is the channel's valence edge less the insulator's, and that for electrons is the insulator's conduction edge less the channel's. By our own rule, the glass's valence edge passes over one filled level for every 20 anions, which in oxides usually puts it 0.2 to 0.7 eV under the highest, and with nitrogen can put it further. Its conduction edge passes over up to as many empty levels that are spread over fewer than ten atoms.", "run_times": ["r²SCAN and HSE06 on the channel's crystal (4 atoms): 11 s on 16 vCPUs (Intel Xeon).", "melt, quench and vibrations of the glass with PET-MAD, 6 runs (92 atoms): 1,346 to 2,414 s each on 4 vCPUs (AMD EPYC).", "r²SCAN relaxation of the glass in the DFT code, 6 runs (92 atoms): 142 to 926 s each on 16 vCPUs (AMD EPYC, Intel Xeon).", "levels of the glass in the DFT code, once with HSE06 and twice with dielectric-dependent PBE0, 6 runs (92 atoms): 283 to 610 s each on 16 vCPUs (AMD EPYC, Intel Xeon).", "melt and quench of the insulator on the channel with PET-MAD, 10 runs (273 atoms): 630 to 2,252 s each on 16 vCPUs (AMD EPYC, Intel Xeon).", "r²SCAN relaxation of the stack in the DFT code, 10 runs (363 atoms): 687 to 2,094 s each on 16 vCPUs (AMD EPYC, Intel Xeon)."]}